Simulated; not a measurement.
{"formula": "Ni4Ge3Si", "space_group": "P2_1/m", "property": "dilute substitutional solute", "of": {"solute": "Ga"}, "method": {"name": "r²SCAN supercell, relaxed in a fixed cell and corrected for its strain", "program": "dft", "known_error": "In pure non-magnetic metals, plain r²SCAN missed 22 measured heats of solution by 0.13 eV on average and up to 0.5, 32 changes of volume by 0.6 Å³ and up to 3.8, with transition metals' the worst, and 18 bindings with a vacancy by 0.07 eV and up to 0.2, and all three heats at saturation were 0.3 to 0.7 eV too high; no compound was checked."}, "notes": ["One atom of Ga took the place of one of Si or Ge or Ni in a supercell of 96 atoms that repeats every 10.6 Å, and the atoms were relaxed in the fixed cell. Each of eight unlike sites was calculated.", "No site between the atoms was calculated. Each relaxation kept its starting symmetry, so a lower form with less would have been missed. Zero-point motion and the entropy of vibrations are left out.", "An element's sites are numbered in the order in which the structure lists them."], "structure": {"cell": {"a": 5.28, "b": 3.406, "c": 11.514, "beta": 90.03}, "sites": [["Ni", "2e", 0.001, 0.25, 0.0984], ["Ni", "2e", 0.482, 0.25, 0.1567], ["Ni", "2e", 0.502, 0.25, 0.6577], ["Ni", "2e", 0.9933, 0.25, 0.5986], ["Ge", "2e", 0.3103, 0.25, 0.4579], ["Ge", "2e", 0.3122, 0.25, 0.9554], ["Ge", "2e", 0.8114, 0.25, 0.2903], ["Si", "2e", 0.8144, 0.25, 0.7921]], "relaxed_in": "r²SCAN", "starting_structure": "an ordered model of a disordered alloy, made by putting other elements into a structure from the Materials Project or the Crystallography Open Database and relaxing it with the learned potential PET-OMat"}, "values": {"replaces": "Si", "heat_of_solution_from_its_element_eV": -0.44, "chemical_potential_of_the_replaced_atom_for_that_heat_from_its_element_eV": -0.53, "heat_of_solution_at_saturation_eV": -0.08, "change_of_volume_Å3_per_solute_atom": 1.8}, "ground_state": {"method": "r²SCAN", "program": "dft", "energy_above_hull_meV_per_atom": 21, "magnetic_order": "none"}, "notes_on_the_results": {"notes": ["Its heat of solution on Si is −0.44 eV, counted from α-Ga (space group Cmce), so dissolving it gives off heat. That is for the growth of the host that favours the solute most, with a chemical potential, counted from the element at 0 K, of −0.53 eV for Si, in equilibrium with solid NiGe from the Materials Project and solid Ni₂Si from the Materials Project. It would be −0.30 eV on Ge2, −0.28 eV on Ge1, −0.25 eV on Ge3, 1.55 eV on Ni2, 1.62 eV on Ni3, 1.66 eV on Ni4 and 1.69 eV on Ni1, in the growth that favours each. At saturation the heat on Si is −0.08 eV, with chemical potentials, counted from the elements at 0 K, of −0.36 eV for Ga and −0.53 eV for Si, in equilibrium with solid NiGe from the Materials Project, solid Ni₂Si from the Materials Project and solid Ni₂Ga₃ from the Materials Project. With little or no cost even then, it may dissolve far beyond the dilute limit, or form a compound that isn't listed. The host lies 21 meV per atom above its competing phases, which set the chemical potentials. Its own atoms' are on average that much higher, and one element's may be several times that, which would shift the heats.", "Relaxing moves the nearest atoms: 6 Ni by 0.09 Å outwards on average. By the cell's stress and the host's bulk modulus, each atom of Ga would swell the crystal by 1.8 Å³, or 14% of a mean atom's volume. No moment was put on the solute."]}, "run_times": {"this_property": ["Choice of a supercell: 3 s on 16 vCPUs (AMD EPYC).", "r²SCAN single point, 19 runs: from 22 s (16 atoms, 720 k-points) to 11 min (96 atoms, 120 k-points) on 16 vCPUs (AMD EPYC), summing to 2.1 h.", "r²SCAN relaxation in a fixed cell, 16 runs (96 atoms, 3×3×3 k-mesh): from 2.8 min to 5.7 min (both of those: 4 steps) on 16 vCPUs (AMD EPYC), summing to 66 min.", "Together these used 50 vCPU-hours.", "Its runs, timed or not, include those on the perfect crystal, but not any shared ones behind its elements' energies and its competing phases."]}}